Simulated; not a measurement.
{"formula": "C15H12N2OS", "space_group": "P-1", "property": "effective masses", "method": {"name": "r²SCAN+rVV10 without spin–orbit coupling or phonons, as the bare bands' conductivity masses, averaged over each edge's carriers at 300 K", "program": "The DFT code and BoltzTraP2 26.3.1"}, "notes": ["A carrier's mass is the harmonic mean over directions.", "The distance to the next band is the least at one k-point, among the states within 0.1 eV of the edge.", "A density-of-states mass gives the effective density of states at 300 K, and can lie under the conductivity mass where a band isn't parabolic.", "Coordinates of k are in the reciprocal axes of the conventional cell.", "The remaining notes are on the crystal's structure and ground state.", "In a crystal of molecules, the gap in r²SCAN+rVV10 was typically 35 to 45% narrower than by G₀W₀ in our tests."], "structure": {"cell": {"a": 6.382, "b": 9.5, "c": 10.118, "alpha": 85.35, "beta": 87.76, "gamma": 78.94}, "sites": [["C", "2i", 0.06, 0.3266, 0.0744], ["C", "2i", 0.1074, 0.2438, 0.9662], ["C", "2i", 0.0796, 0.16, 0.556], ["C", "2i", 0.0763, 0.9674, 0.725], ["C", "2i", 0.1422, 0.9837, 0.2519], ["C", "2i", 0.1388, 0.7923, 0.4204], ["C", "2i", 0.1523, 0.599, 0.5925], ["C", "2i", 0.1749, 0.4294, 0.2766], ["C", "2i", 0.1898, 0.2372, 0.4539], ["C", "2i", 0.1869, 0.0382, 0.6291], ["C", "2i", 0.2231, 0.3453, 0.1556], ["C", "2i", 0.2509, 0.864, 0.3242], ["C", "2i", 0.3178, 0.1802, 0.9375], ["C", "2i", 0.4337, 0.2842, 0.1242], ["C", "2i", 0.4815, 0.2021, 0.0156], ["H", "2i", 0.0191, 0.7712, 0.0968], ["H", "2i", 0.0715, 0.5331, 0.2531], ["H", "2i", 0.1035, 0.6222, 0.9038], ["H", "2i", 0.1582, 0.8729, 0.7821], ["H", "2i", 0.2277, 0.0412, 0.1777], ["H", "2i", 0.3231, 0.4453, 0.3178], ["H", "2i", 0.3526, 0.1138, 0.8544], ["H", "2i", 0.355, -0.0007, 0.6078], ["H", "2i", 0.4012, 0.6382, 0.4749], ["H", "2i", 0.4207, 0.826, 0.3095], ["H", "2i", 0.3543, 0.8467, 0.007], ["H", "2i", 0.4415, 0.6991, 0.8124], ["O", "2i", 0.3807, 0.2067, 0.4276], ["N", "2i", 0.0622, 0.3542, 0.3822], ["N", "2i", 0.2425, 0.6738, 0.4948], ["S", "2i", 0.3005, 0.4567, 0.6758]], "relaxed_in": "r²SCAN+rVV10", "starting_structure": "a measured one from the Crystallography Open Database"}, "values": {"electron_mass_mₑ": 10, "electron_masses_by_direction_mₑ": {"at 9° from b": 5.7, "at 10° from the normal to the bc plane": 13, "at 7° from the normal to the ab plane": 25}, "electron_density_of_states_mass_mₑ": 7.4, "effective_density_of_conduction_states_at_300_K_per_cm3": 5e+20, "conduction_bottom_at": "zone-boundary point k = (0.5, 0, 0)", "distance_to_the_next_conduction_band_eV": 0.3, "hole_mass_mₑ": 5.5, "hole_masses_by_direction_mₑ": {"at 17° from a": 3.4, "at 22° from the normal to the ab plane": 6.8, "at 15° from b": 9.3}, "hole_density_of_states_mass_mₑ": 4.4, "effective_density_of_valence_states_at_300_K_per_cm3": 2.3e+20, "valence_top_at": "zone-boundary point k = (0, 0.5, 0.5)", "distance_to_the_next_valence_band_eV": 0.07}, "ground_state": {"method": "r²SCAN+rVV10", "program": "dft", "energy_above_hull_meV_per_atom": 175, "magnetic_order": "none"}, "notes_on_the_results": {"notes": ["The remaining notes are on the crystal's structure and ground state.", "Its volume ends 6% smaller than in the measured structure from which it began. The calculation leaves out thermal and zero-point expansion."], "on_the_method": {"known_error": "We have no test on crystals of molecules or on bands as narrow as its electrons' and holes', whose masses depend strongly on the functional, and whose real carriers often hop as small polarons."}}, "run_times": {"this_property": ["r²SCAN+rVV10 single point with band energies, 4 runs (62 atoms, 18 k-points): from 29 s (bands at 50 k-points) to 64 s (bands at 287 k-points) on 16 vCPUs, summing to 3.5 min.", "BoltzTraP2, band interpolation and Boltzmann transport (62 atoms, 7 bands, 297 irreducible k-points): 3 s on 4 vCPUs (Intel Xeon).", "Together these used 57 vCPU-minutes."]}}